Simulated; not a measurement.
{"formula": "Pd3V2S8", "space_group": "Pbam", "property": "refractive index and optical absorption", "method": {"name": "r²SCAN by independent particles, moved to HSE06's gap, without excitons, local fields, phonons or spin–orbit coupling", "program": "dft", "known_error": "In our tests on 54 crystals with direct gaps over 1.2 eV, it missed the refractive index measured below the gap by 3% on average, while Abbe numbers were about a quarter too high, and absorption near the edge was often only half the measured."}, "notes": ["The onsets share the error of HSE06's gap. In our tests on nine compounds of Pd, Pt or Ir without moments, none an oxide, fluoride or chloride, HSE06 missed the measured gap by 0.3 eV on average, either way.", "Coordinates of k are in the reciprocal axes of the conventional cell."], "caution": "Some of these results are doubtful; see the notes after them.", "values": {"refractive_index_at_long_wavelengths": 3.75, "electronic_permittivity": 14.1, "refractive_index_at_589_nm": 4.01, "refractive_index_at_589_nm_by_polarisation": {"along a": 3.8, "along b": 3.91, "along c": 4.35}, "birefringence_at_long_wavelengths": 0.228, "birefringence_at_589_nm": 0.547, "abbe_number": null, "onset_of_direct_absorption_at_1_per_μm_eV": 1.15, "onset_above_band_gap_eV": 0.11, "onset_of_direct_absorption_at_10_per_μm_eV": 1.26, "direct_absorption_at_589_nm_per_μm": 28, "efficiency_of_an_ideal_solar_cell_0.5_μm_thick_by_direct_absorption_percent": 29.1}, "structure": {"cell": {"a": 10.305, "b": 14.415, "c": 3.381}, "sites": [["Pd", "2a", 0, 0, 0], ["Pd", "4g", 0.1312, 0.2751, 0], ["V", "4h", 0.2041, 0.8755, 0.5], ["S", "4g", 0.0434, 0.8428, 0], ["S", "4g", 0.2254, 0.9929, 0], ["S", "4h", 0.0707, 0.378, 0.5], ["S", "4h", 0.2359, 0.7161, 0.5]], "relaxed_in": "r²SCAN", "starting_structure": "a guess, made by putting other elements into a known structure and scaling its cell"}, "ground_state": {"method": "r²SCAN", "program": "dft", "energy_above_hull_meV_per_atom": 39, "magnetic_order": "none"}, "notes_on_the_results": {"notes": ["Every transition is moved up by 0.41 eV, which makes the least direct gap 1.13 eV, as in HSE06. The band gap in HSE06 is 1.04 eV, and without phonons nothing is absorbed between the two.", "The transition across r²SCAN's least direct gap, at a point near k = (0.06, 0.06, 0.01), is weak: its Kane energy 2|p|²/m is 0.21 eV, as a mean over polarisations (0.60 along a, 0.04 along b and 0.00 along c). The first transition at that point whose mean Kane energy is 1 eV or more lies 1.27 eV higher.", "The polarisations' onsets lie close together: their spread, from where one reaches 1 per μm to where all do, is 0.08 eV.", "Up to 8 eV, the mean ε₂, smoothed by 0.1 eV, has a peak of 16 at 2.7 eV.", "Light of 589 nm lies above the direct gap, so the index there is the real part of a complex one, which we haven't tested and which can change fast with the wavelength. The mean index rises by 0.0656 from 656 to 486 nm, for an Abbe number of 46.0, which doesn't count, since the crystal absorbs at or near those wavelengths.", "Sunlight (AM1.5G) offers 46.3 mA/cm² above the band gap of 1.04 eV, of which a film 500 nm thick on a mirror, with no reflection at its front, absorbs 42.5 by direct transitions. With only the radiative loss of a perfect absorber with that gap, a film's efficiency would be 29.1%.", "The remaining notes are on the crystal's structure and ground state.", "Another structure of this formula, one from OQMD in space group P-3m1, lies 19 meV per atom below the crystal.", "In r²SCAN, a gap as narrow as this crystal's is often half the real one, or less."]}, "run_times": {"this_property": ["HSE06 single point with band energies (26 atoms, 32 k-points, bands at 8 k-points): 34 s on 32 vCPUs (AMD EPYC).", "r²SCAN single point with independent-particle optics (26 atoms, 72 k-points, 276 bands, k·p interpolation between the k-points): 57 s on 16 vCPUs (AMD EPYC).", "r²SCAN single point with independent-particle optics (26 atoms, 72 k-points, 1 k-point for the optics, 86 empty bands): 26 s on 16 vCPUs (AMD EPYC).", "Together these used 40 vCPU-minutes."]}}